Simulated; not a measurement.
{"material": "PdZn on GaN(0001)", "family": "contacts to nitride semiconductors", "design": {"semiconductor": "GaN", "face": "(0001)", "contact": "PdZn"}, "name": "PdZn on GaN(0001)", "semiconductor": "GaN", "semiconductor_face": "(0001)", "contact": "PdZn", "contact_structure": "relaxed from COD 1538775", "contact_space_group": "P4/mmm", "spin": "none, so any magnetic order is left out", "terminating_element": null, "segregated_element": null, "method": "Periodic cells of alternating semiconductor and contact, each with two interfaces and its own orientation of the contact, which takes the strain. The learned potential PET-MAD chose each cell's endings and arrangement. Our DFT code then relaxed all but the semiconductor's middle in r²SCAN (PAW, 480 eV). A barrier joins r²SCAN's Fermi level to the bulk's HSE06 band edges through the electrostatic potential in that middle, with spin–orbit coupling in the valence edge. It is the named face's, and the interface energy is the mean of that face's and the opposite one's. The interface energy is against the bulk semiconductor and the strained contact, whose strain energy is the learned potential's, at the chemical potentials given, which are in the middle of any range that is left free, and against the pure element for any added atoms. That with no reservoir has each cell at the potentials that favour it least, of those that the two crystals allow. A relaxation has settled once its forces are under 0.12 eV/Å and the next step promises under 0.03 eV, or once they are under 0.35 eV/Å and two steps have gained under 0.03 eV.", "check_against_measurements": {"summary": "This method failed its comparison with measurements on such contacts. Against published electron barriers of 13 contacts on GaN and AlN, it was 1.16 eV off (root mean square), though studies of n-type and p-type layers differ by more than that among themselves. Within one study, the difference between two contacts was 1.00 eV off, which is worse than the 0.42 eV of predicting none. AlGaN₂, BN, most compounds and interface energies are unchecked. That comparison came before the search was made to favour stoichiometric faces, and a rerun of most of its cases was still worse than predicting none. The calculated gaps of GaN and AlN are 3.15 and 5.61 eV, against a measured 3.43 (Liu et al., MRS Proceedings) and 6.02 (Physical Review B 82, 075208, 2010). So these values are this method's, and aren't known to be a real contact's.", "properties": {}}, "notes": ["on this polar face the barrier is rough, as the potential's slope in the semiconductor's middle is followed in a straight line to the face", "every interface is clean and at 0 K; the search lets the outer 3 to 4 Å of each crystal mix, which for a reactive metal can take up most or all of the contact, as that may be only 11 Å thick", "the search is short and can miss the lowest arrangement, and the barriers have no image lowering or band bending", "the k-mesh is shifted to leave out the zone's centre, so states at a band's very edge aren't sampled; a negative barrier means that the Fermi level lies in the band, and its size is rough", "VASP supplied the band edges' small steps from the k-mesh to the true extrema, and the spin–orbit shift", "in choosing the cells, any more or less N than a stoichiometric face has was priced at whichever end of the semiconductor's range of chemical potentials favours it least", "the search could add or remove outer atoms, so the element that meets the contact needn't be the one that usually ends this face"], "electron_barrier_eV": 1.41, "hole_barrier_eV": 1.74, "hse06_band_gap_eV": 3.15, "interface_energy_J_per_m2": 1.39, "interface_energy_with_no_reservoir_J_per_m2": 1.44, "values_are": "means over the cells", "cells_without_a_result": 0, "barrier_standard_error_eV": 0.16, "barrier_standard_error_is": "from the 0.27 eV by which such a contact's cells usually scatter", "chemical_potentials_against_the_elements_eV": {"Ga": -0.65, "N": -0.65, "Pd": -0.6, "Zn": -0.6}, "cells": [{"contact_face": "(001)", "contact_strains_percent": [-3.2, -4.2], "area_angstrom2": 61.6, "formula": "Ga63N63Pd32Zn31", "electron_barrier_eV": 1.44, "hole_barrier_eV": 1.71, "interface_energy_J_per_m2": 1.39, "rough_electron_barrier_at_the_opposite_face_eV": 1.83, "k_mesh": [6, 2, 1], "largest_force_eV_per_angstrom": 0.086, "relaxation_settled": true, "thickest_mixed_layer_angstrom": 0.0, "contact_atoms": 63, "contact_atoms_over_3.6_angstrom_from_the_semiconductors": 48, "structure_from_the_learned_potential": {"lattice_angstrom": [[0.0, 5.523, 0.0], [-11.159, -2.761, 0.0], [-5.008, -0.881, 37.889]], "species": ["Pd", "Pd", "Pd", "Pd", "Pd", "Pd", "Pd", "Pd", "Zn", "Zn", "Zn", "Zn", "Zn", "Zn", "Zn", "N", "N", "N", "N", "N", "N", "N", "Ga", "Ga", "Ga", "Ga", "Ga", "Ga", "Ga", "N", "N", "N", "N", "N", "N", "N", "Ga", "Ga", "Ga", "Ga", "Ga", "Ga", "Ga", "N", "N", "N", "N", "N", "N", "N", "Ga", "Ga", "Ga", "Ga", "Ga", "Ga", "Ga", "N", "N", "N", "N", "N", "N", "N", "Ga", "Ga", "Ga", "Ga", "Ga", "Ga", "Ga", "N", "N", "N", "N", "N", "N", "N", "Ga", "Ga", "Ga", "Ga", "Ga", "Ga", "Ga", "N", "N", "N", "N", "N", "N", "N", "Ga", "Ga", "Ga", "Ga", "Ga", "Ga", "Ga", "N", "N", "N", "N", "N", "N", "N", "Ga", "Ga", "Ga", "Ga", "Ga", "Ga", "Ga", "N", "N", "N", "N", "N", "N", "N", "Ga", "Ga", "Ga", "Ga", "Ga", "Ga", "Ga", "N", "N", "N", "N", "N", "N", "N", "Ga", "Ga", "Ga", "Ga", "Ga", "Ga", "Ga", "Pd", "Pd", "Pd", "Pd", "Pd", "Pd", "Pd", "Pd", "Zn", "Zn", "Zn", "Zn", "Zn", "Zn", "Zn", "Zn", "Pd", "Pd", "Pd", "Pd", "Pd", "Pd", "Pd", "Pd", "Zn", "Zn", "Zn", "Zn", "Zn", "Zn", "Zn", "Zn", "Pd", "Pd", "Pd", "Pd", "Pd", "Pd", "Pd", "Pd", "Zn", "Zn", "Zn", "Zn", "Zn", "Zn", "Zn", "Zn"], "cartesian_positions_angstrom": [[-11.155, -1.335, -14.475], [-11.156, 1.37, -14.472], [-8.364, -1.34, -14.433], [-2.787, 1.421, -14.434], [-2.787, 4.145, -14.426], [-8.366, 1.384, -14.425], [-5.576, 1.405, -14.352], [-5.576, -1.356, -14.352], [-9.721, 0.009, -12.672], [-1.433, 2.77, -12.672], [-4.345, 2.791, -12.614], [-6.807, 0.031, -12.613], [-7.424, 2.794, -12.578], [-3.723, 0.034, -12.577], [-11.158, -2.74, -12.491], [-9.569, -0.001, -10.706], [-1.583, 2.76, -10.705], [-3.227, 0.001, -10.683], [-7.924, 2.762, -10.684], [-6.402, -0.001, -10.683], [-4.75, 2.76, -10.683], [-11.156, -2.756, -10.603], [-1.623, 4.598, -10.069], [-9.527, 1.837, -10.069], [-3.165, 1.836, -10.043], [-7.985, -0.925, -10.044], [-4.81, -0.93, -10.04], [-6.34, 1.831, -10.04], [-11.155, -0.898, -10.031], [-9.553, 1.84, -8.108], [-1.601, 4.602, -8.108], [-3.179, 1.84, -8.092], [-7.976, -0.921, -8.092], [-6.364, 1.839, -8.09], [-4.79, -0.922, -8.09], [-11.157, -0.911, -8.086], [-11.157, 2.76, -7.479], [-3.19, -0.001, -7.462], [-7.965, 2.76, -7.462], [-4.774, 2.76, -7.455], [-6.38, -0.001, -7.455], [-1.592, 2.767, -7.454], [-9.562, 0.006, -7.454], [-9.564, 0.002, -5.504], [-6.376, -0.001, -5.505], [-7.969, 2.761, -5.509], [-3.188, 0.0, -5.508], [-4.78, 2.76, -5.505], [0.001, -0.002, -5.519], [-1.593, 2.763, -5.504], [0.002, 1.838, -4.872], [-7.97, -0.92, -4.869], [-9.565, 1.843, -4.871], [-4.781, -0.92, -4.869], [-6.376, 1.841, -4.869], [-1.592, 4.604, -4.871], [-3.186, 1.841, -4.869], [0.0, 1.841, -2.917], [-7.971, -0.92, -2.917], [-9.565, 1.841, -2.917], [-4.783, -0.92, -2.917], [-6.377, 1.841, -2.917], [-1.594, 4.602, -2.917], [-3.188, 1.841, -2.917], [-9.565, 0.0, -2.277], [-6.377, 0.0, -2.277], [-7.971, 2.761, -2.277], [-3.188, 0.0, -2.277], [-4.783, 2.761, -2.277], [0.0, 0.0, -2.277], [-1.594, 2.761, -2.277], [-9.565, 0.0, -0.32], [-6.377, 0.0, -0.32], [-7.971, 2.761, -0.32], [-3.188, 0.0, -0.32], [-4.783, 2.761, -0.32], [0.0, 0.0, -0.32], [-1.594, 2.761, -0.32], [0.0, 1.841, 0.32], [-7.971, -0.92, 0.32], [-9.565, 1.841, 0.32], [-4.783, -0.92, 0.32], [-6.377, 1.841, 0.32], [-1.594, 4.602, 0.32], [-3.188, 1.841, 0.32], [0.0, 1.841, 2.277], [-7.971, -0.92, 2.277], [-9.565, 1.841, 2.277], [-4.783, -0.92, 2.277], [-6.377, 1.841, 2.277], [-1.594, 4.602, 2.277], [-3.188, 1.841, 2.277], [-9.565, 0.0, 2.917], [-6.377, 0.0, 2.917], [-7.971, 2.761, 2.917], [-3.188, 0.0, 2.917], [-4.783, 2.761, 2.917], [0.0, 0.0, 2.917], [-1.594, 2.761, 2.917], [-9.566, -0.001, 4.875], [-6.378, -0.001, 4.876], [-7.972, 2.76, 4.873], [-3.19, -0.001, 4.875], [-4.784, 2.76, 4.873], [-0.001, -0.001, 4.874], [-1.596, 2.76, 4.874], [-0.001, 1.84, 5.505], [-7.972, -0.922, 5.507], [-9.565, 1.841, 5.504], [-4.784, -0.922, 5.507], [-6.378, 1.841, 5.505], [-1.595, 4.601, 5.505], [-3.191, 1.841, 5.505], [-6.38, 1.841, 7.465], [-3.194, 1.84, 7.465], [-9.566, 1.841, 7.464], [-0.004, 1.838, 7.465], [-1.596, 4.6, 7.465], [-7.974, -0.925, 7.468], [-4.785, -0.924, 7.468], [-3.19, 0.001, 8.088], [-1.6, 2.759, 8.089], [-9.569, 0.002, 8.087], [-6.38, 0.003, 8.088], [-11.159, 2.759, 8.091], [-7.972, 2.756, 8.1], [-4.788, 2.757, 8.099], [-6.382, 0.0, 10.049], [-9.57, -0.001, 10.049], [-3.194, -0.001, 10.05], [-1.598, 2.754, 10.056], [-0.005, 5.515, 10.058], [-4.788, 2.75, 10.07], [-7.975, 2.75, 10.071], [-7.979, -0.914, 10.709], [-4.784, -0.914, 10.711], [-0.01, 1.844, 10.727], [-1.593, 4.604, 10.731], [-3.198, 1.837, 10.766], [-9.566, 1.835, 10.772], [-6.382, 1.831, 10.795], [-10.57, -2.232, 12.908], [-2.209, 0.538, 12.901], [-7.804, 0.561, 12.892], [-2.236, 3.291, 12.91], [-5.008, 0.559, 12.894], [-10.601, 0.54, 12.902], [-7.787, 3.296, 12.926], [-5.016, 3.295, 12.927], [-6.403, -0.841, 14.609], [-9.191, -0.848, 14.611], [-3.615, -0.848, 14.615], [-0.825, 1.906, 14.624], [-0.825, 4.668, 14.627], [-3.615, 1.906, 14.645], [-9.192, 1.908, 14.644], [-6.403, 1.909, 14.655], [-10.585, 0.52, 16.401], [-2.215, 3.284, 16.407], [-5.006, 3.288, 16.412], [-7.797, 3.288, 16.41], [-10.588, -2.237, 16.403], [-2.218, 0.521, 16.406], [-5.007, 0.52, 16.41], [-7.796, 0.52, 16.408], [-9.197, -0.857, 18.174], [-0.82, 1.904, 18.174], [-3.611, 1.904, 18.182], [-6.403, 1.905, 18.182], [-9.194, 1.904, 18.173], [-0.816, 4.665, 18.172], [-3.608, -0.857, 18.18], [-6.404, -0.857, 18.182], [-10.585, 0.522, 19.957], [-2.204, 3.285, 19.953], [-5.005, 3.288, 19.957], [-7.807, 3.286, 19.954], [-10.586, -2.24, 19.957], [-2.205, 0.518, 19.954], [-5.005, 0.516, 19.958], [-7.806, 0.519, 19.955], [-9.207, -0.858, 21.742], [-0.805, 1.906, 21.728], [-3.596, 1.904, 21.678], [-6.414, 1.904, 21.678], [-9.206, 1.906, 21.728], [-0.804, 4.665, 21.742], [-3.596, -0.86, 21.724], [-6.415, -0.86, 21.723]]}, "structure_relaxed_in_r2scan": {"lattice_angstrom": [[0.0, 5.523, 0.0], [-11.159, -2.761, 0.0], [-5.012, -0.882, 37.838]], "species": ["Pd", "Pd", "Pd", "Pd", "Pd", "Pd", "Pd", "Pd", "Zn", "Zn", "Zn", "Zn", "Zn", "Zn", "Zn", "N", "N", "N", "N", "N", "N", "N", "Ga", "Ga", "Ga", "Ga", "Ga", "Ga", "Ga", "N", "N", "N", "N", "N", "N", "N", "Ga", "Ga", "Ga", "Ga", "Ga", "Ga", "Ga", "N", "N", "N", "N", "N", "N", "N", "Ga", "Ga", "Ga", "Ga", "Ga", "Ga", "Ga", "N", "N", "N", "N", "N", "N", "N", "Ga", "Ga", "Ga", "Ga", "Ga", "Ga", "Ga", "N", "N", "N", "N", "N", "N", "N", "Ga", "Ga", "Ga", "Ga", "Ga", "Ga", "Ga", "N", "N", "N", "N", "N", "N", "N", "Ga", "Ga", "Ga", "Ga", "Ga", "Ga", "Ga", "N", "N", "N", "N", "N", "N", "N", "Ga", "Ga", "Ga", "Ga", "Ga", "Ga", "Ga", "N", "N", "N", "N", "N", "N", "N", "Ga", "Ga", "Ga", "Ga", "Ga", "Ga", "Ga", "N", "N", "N", "N", "N", "N", "N", "Ga", "Ga", "Ga", "Ga", "Ga", "Ga", "Ga", "Pd", "Pd", "Pd", "Pd", "Pd", "Pd", "Pd", "Pd", "Zn", "Zn", "Zn", "Zn", "Zn", "Zn", "Zn", "Zn", "Pd", "Pd", "Pd", "Pd", "Pd", "Pd", "Pd", "Pd", "Zn", "Zn", "Zn", "Zn", "Zn", "Zn", "Zn", "Zn", "Pd", "Pd", "Pd", "Pd", "Pd", "Pd", "Pd", "Pd", "Zn", "Zn", "Zn", "Zn", "Zn", "Zn", "Zn", "Zn"], "cartesian_positions_angstrom": [[-11.155, -1.335, -14.474], [-11.157, 1.37, -14.467], [-8.362, -1.34, -14.419], [-2.789, 1.422, -14.419], [-2.792, 4.144, -14.409], [-8.362, 1.386, -14.41], [-5.574, 1.406, -14.335], [-5.578, -1.356, -14.335], [-9.722, 0.01, -12.673], [-1.432, 2.771, -12.672], [-4.343, 2.794, -12.609], [-6.811, 0.031, -12.611], [-7.414, 2.797, -12.577], [-3.739, 0.035, -12.578], [-11.161, -2.739, -12.495], [-9.574, -0.002, -10.707], [-1.583, 2.759, -10.706], [-3.235, 0.002, -10.684], [-7.922, 2.763, -10.683], [-6.409, -0.001, -10.682], [-4.748, 2.76, -10.681], [-11.158, -2.755, -10.606], [-1.627, 4.597, -10.08], [-9.53, 1.836, -10.08], [-3.166, 1.836, -10.049], [-7.991, -0.926, -10.049], [-4.817, -0.932, -10.046], [-6.34, 1.83, -10.045], [-11.158, -0.898, -10.035], [-9.553, 1.84, -8.109], [-1.604, 4.601, -8.109], [-3.18, 1.84, -8.09], [-7.978, -0.922, -8.091], [-6.365, 1.837, -8.088], [-4.793, -0.924, -8.089], [-11.158, -0.912, -8.083], [-11.159, 2.758, -7.484], [-3.192, -0.002, -7.466], [-7.966, 2.759, -7.466], [-4.776, 2.759, -7.458], [-6.382, -0.003, -7.458], [-1.593, 2.767, -7.458], [-9.564, 0.006, -7.458], [-9.564, 0.002, -5.503], [-6.378, -0.0, -5.502], [-7.97, 2.76, -5.507], [-3.188, -0.001, -5.507], [-4.78, 2.761, -5.502], [0.0, -0.001, -5.517], [-1.594, 2.763, -5.503], [0.0, 1.839, -4.876], [-7.971, -0.922, -4.872], [-9.566, 1.842, -4.874], [-4.782, -0.92, -4.873], [-6.376, 1.841, -4.873], [-1.592, 4.604, -4.874], [-3.187, 1.84, -4.872], [0.0, 1.841, -2.917], [-7.971, -0.92, -2.917], [-9.565, 1.841, -2.917], [-4.783, -0.92, -2.917], [-6.377, 1.841, -2.917], [-1.594, 4.602, -2.917], [-3.188, 1.841, -2.917], [-9.565, 0.0, -2.277], [-6.377, 0.0, -2.277], [-7.971, 2.761, -2.277], [-3.188, 0.0, -2.277], [-4.783, 2.761, -2.277], [0.0, 0.0, -2.277], [-1.594, 2.761, -2.277], [-9.565, 0.0, -0.32], [-6.377, 0.0, -0.32], [-7.971, 2.761, -0.32], [-3.188, 0.0, -0.32], [-4.783, 2.761, -0.32], [0.0, 0.0, -0.32], [-1.594, 2.761, -0.32], [0.0, 1.841, 0.32], [-7.971, -0.92, 0.32], [-9.565, 1.841, 0.32], [-4.783, -0.92, 0.32], [-6.377, 1.841, 0.32], [-1.594, 4.602, 0.32], [-3.188, 1.841, 0.32], [0.0, 1.841, 2.277], [-7.971, -0.92, 2.277], [-9.565, 1.841, 2.277], [-4.783, -0.92, 2.277], [-6.377, 1.841, 2.277], [-1.594, 4.602, 2.277], [-3.188, 1.841, 2.277], [-9.565, 0.0, 2.917], [-6.377, 0.0, 2.917], [-7.971, 2.761, 2.917], [-3.188, 0.0, 2.917], [-4.783, 2.761, 2.917], [0.0, 0.0, 2.917], [-1.594, 2.761, 2.917], [-9.566, 0.002, 4.873], [-6.378, 0.002, 4.873], [-7.972, 2.764, 4.87], [-3.189, 0.003, 4.873], [-4.784, 2.764, 4.87], [-0.001, 0.003, 4.871], [-1.596, 2.764, 4.871], [-0.002, 1.844, 5.511], [-7.973, -0.919, 5.512], [-9.565, 1.845, 5.509], [-4.783, -0.919, 5.512], [-6.378, 1.846, 5.508], [-1.594, 4.605, 5.511], [-3.19, 1.845, 5.51], [-6.378, 1.851, 7.461], [-3.193, 1.85, 7.464], [-9.564, 1.85, 7.462], [-0.005, 1.847, 7.466], [-1.592, 4.608, 7.465], [-7.974, -0.918, 7.467], [-4.783, -0.918, 7.467], [-3.187, 0.01, 8.099], [-1.601, 2.768, 8.109], [-9.57, 0.011, 8.1], [-6.378, 0.012, 8.095], [-11.156, 2.766, 8.108], [-7.97, 2.763, 8.115], [-4.787, 2.763, 8.115], [-6.38, 0.007, 10.04], [-9.568, 0.005, 10.048], [-3.19, 0.003, 10.048], [-1.598, 2.758, 10.067], [0.001, 5.517, 10.064], [-4.786, 2.751, 10.077], [-7.97, 2.75, 10.077], [-7.973, -0.906, 10.718], [-4.785, -0.905, 10.72], [-0.004, 1.848, 10.748], [-1.592, 4.611, 10.754], [-3.197, 1.836, 10.794], [-9.56, 1.836, 10.802], [-6.379, 1.829, 10.821], [-10.577, -2.245, 12.914], [-2.21, 0.525, 12.908], [-7.803, 0.555, 12.891], [-2.229, 3.276, 12.915], [-5.007, 0.551, 12.893], [-10.597, 0.534, 12.91], [-7.794, 3.28, 12.914], [-5.014, 3.278, 12.915], [-6.404, -0.856, 14.595], [-9.187, -0.861, 14.603], [-3.62, -0.862, 14.609], [-0.822, 1.894, 14.626], [-0.828, 4.658, 14.631], [-3.614, 1.898, 14.648], [-9.191, 1.902, 14.648], [-6.404, 1.903, 14.655], [-10.587, 0.515, 16.399], [-2.219, 3.281, 16.407], [-5.008, 3.285, 16.411], [-7.797, 3.286, 16.407], [-10.589, -2.241, 16.401], [-2.221, 0.516, 16.404], [-5.009, 0.514, 16.405], [-7.796, 0.513, 16.402], [-9.199, -0.862, 18.166], [-0.822, 1.899, 18.165], [-3.613, 1.9, 18.172], [-6.405, 1.901, 18.171], [-9.194, 1.902, 18.162], [-0.815, 4.663, 18.163], [-3.609, -0.86, 18.171], [-6.405, -0.861, 18.173], [-10.587, 0.522, 19.938], [-2.204, 3.285, 19.933], [-5.007, 3.286, 19.94], [-7.808, 3.285, 19.938], [-10.587, -2.241, 19.943], [-2.207, 0.517, 19.938], [-5.009, 0.517, 19.94], [-7.811, 0.519, 19.935], [-9.209, -0.86, 21.714], [-0.803, 1.904, 21.697], [-3.592, 1.903, 21.647], [-6.422, 1.903, 21.647], [-9.212, 1.904, 21.697], [-0.807, 4.662, 21.713], [-3.598, -0.864, 21.696], [-6.419, -0.863, 21.697]]}}, {"contact_face": "(001)", "contact_strains_percent": [0.4, -6.2], "area_angstrom2": 70.4, "formula": "Ga72N72Pd36Zn35", "electron_barrier_eV": 1.41, "hole_barrier_eV": 1.75, "interface_energy_J_per_m2": 1.35, "rough_electron_barrier_at_the_opposite_face_eV": 1.77, "k_mesh": [4, 2, 1], "largest_force_eV_per_angstrom": 0.079, "relaxation_settled": true, "thickest_mixed_layer_angstrom": 0.0, "contact_atoms": 71, "contact_atoms_over_3.6_angstrom_from_the_semiconductors": 54, "structure_from_the_learned_potential": {"lattice_angstrom": [[-6.377, 0.0, 0.0], [3.188, -11.045, 0.0], [0.18, 1.423, 37.806]], "species": ["Pd", "Pd", "Pd", "Pd", "Pd", "Pd", "Pd", "Pd", "Pd", "Zn", "Zn", "Zn", "Zn", "Zn", "Zn", "Zn", "Zn", "N", "N", "N", "N", "N", "N", "N", "N", "Ga", "Ga", "Ga", "Ga", "Ga", "Ga", "Ga", "Ga", "N", "N", "N", "N", "N", "N", "N", "N", "Ga", "Ga", "Ga", "Ga", "Ga", "Ga", "Ga", "Ga", "N", "N", "N", "N", "N", "N", "N", "N", "Ga", "Ga", "Ga", "Ga", "Ga", "Ga", "Ga", "Ga", "N", "N", "N", "N", "N", "N", "N", "N", "Ga", "Ga", "Ga", "Ga", "Ga", "Ga", "Ga", "Ga", "N", "N", "N", "N", "N", "N", "N", "N", "Ga", "Ga", "Ga", "Ga", "Ga", "Ga", "Ga", "Ga", "N", "N", "N", "N", "N", "N", "N", "N", "Ga", "Ga", "Ga", "Ga", "Ga", "Ga", "Ga", "Ga", "N", "N", "N", "N", "N", "N", "N", "N", "Ga", "Ga", "Ga", "Ga", "Ga", "Ga", "Ga", "Ga", "N", "N", "N", "N", "N", "N", "N", "N", "Ga", "Ga", "Ga", "Ga", "Ga", "Ga", "Ga", "Ga", "N", "N", "N", "N", "N", "N", "N", "N", "Ga", "Ga", "Ga", "Ga", "Ga", "Ga", "Ga", "Ga", "Pd", "Pd", "Pd", "Pd", "Pd", "Pd", "Pd", "Pd", "Pd", "Zn", "Zn", "Zn", "Zn", "Zn", "Zn", "Zn", "Zn", "Zn", "Pd", "Pd", "Pd", "Pd", "Pd", "Pd", "Pd", "Pd", "Pd", "Zn", "Zn", "Zn", "Zn", "Zn", "Zn", "Zn", "Zn", "Zn", "Pd", "Pd", "Pd", "Pd", "Pd", "Pd", "Pd", "Pd", "Pd", "Zn", "Zn", "Zn", "Zn", "Zn", "Zn", "Zn", "Zn", "Zn"], "cartesian_positions_angstrom": [[-3.528, -7.678, -14.466], [0.306, -8.922, -14.465], [-1.101, -6.465, -14.462], [-2.124, -10.133, -14.451], [1.412, -5.218, -14.405], [-1.452, -0.336, -14.405], [-3.917, -1.538, -14.348], [-2.499, -4.013, -14.354], [-0.021, -2.776, -14.313], [-1.597, -8.292, -12.682], [-3.134, -5.81, -12.655], [-0.085, -10.786, -12.644], [-4.571, -3.224, -12.599], [-1.86, -2.338, -12.597], [-0.314, -5.057, -12.572], [-6.123, -0.503, -12.569], [1.581, -8.303, -12.488], [-3.192, -5.542, -10.704], [-1.588, -8.286, -10.71], [-0.035, -5.484, -10.682], [0.013, -11.025, -10.689], [-4.76, -2.793, -10.685], [-1.608, -2.728, -10.68], [-6.34, -0.039, -10.682], [1.596, -8.284, -10.6], [1.572, -6.411, -10.064], [-3.162, -9.229, -10.069], [-1.6, -6.452, -10.055], [-3.166, -3.703, -10.047], [-4.738, -0.947, -10.048], [-0.007, -3.645, -10.041], [-1.584, -0.894, -10.036], [-0.014, -9.201, -10.026], [1.587, -6.433, -8.105], [-3.18, -9.211, -8.108], [-1.597, -6.448, -8.1], [-4.767, -0.929, -8.095], [-3.18, -3.69, -8.094], [-0.002, -3.671, -8.091], [-1.59, -0.911, -8.087], [-0.005, -9.203, -8.082], [1.6, -8.28, -7.476], [-0.006, -5.518, -7.464], [-3.19, -5.527, -7.461], [-6.364, -0.002, -7.462], [-4.775, -2.767, -7.459], [-1.594, -2.755, -7.456], [-1.597, -8.283, -7.454], [0.005, -11.042, -7.45], [-1.594, -8.283, -5.504], [-3.189, -5.523, -5.508], [-4.78, -2.763, -5.507], [1.597, -8.283, -5.517], [-0.001, -5.522, -5.51], [-1.594, -2.76, -5.505], [0.002, -11.045, -5.501], [0.005, -0.001, -5.509], [-3.188, -9.204, -4.871], [1.594, -6.444, -4.872], [0.001, -3.681, -4.87], [0.004, -9.201, -4.871], [-1.594, -6.442, -4.869], [-3.187, -3.682, -4.869], [-4.78, -0.922, -4.868], [-1.59, -0.919, -4.869], [-3.188, -9.204, -2.917], [1.594, -6.443, -2.917], [0.0, -3.682, -2.917], [0.0, -9.204, -2.917], [-1.594, -6.443, -2.917], [-3.188, -3.682, -2.917], [-4.783, -0.92, -2.917], [-1.594, -0.92, -2.917], [-1.594, -8.284, -2.277], [-3.188, -5.522, -2.277], [-4.783, -2.761, -2.277], [1.594, -8.284, -2.277], [0.0, -5.522, -2.277], [-1.594, -2.761, -2.277], [0.0, -11.045, -2.277], [0.0, 0.0, -2.277], [-1.594, -8.284, -0.32], [-3.188, -5.522, -0.32], [-4.783, -2.761, -0.32], [1.594, -8.284, -0.32], [0.0, -5.522, -0.32], [-1.594, -2.761, -0.32], [0.0, -11.045, -0.32], [0.0, 0.0, -0.32], [-3.188, -9.204, 0.32], [1.594, -6.443, 0.32], [0.0, -3.682, 0.32], [0.0, -9.204, 0.32], [-1.594, -6.443, 0.32], [-3.188, -3.682, 0.32], [-4.783, -0.92, 0.32], [-1.594, -0.92, 0.32], [-3.188, -9.204, 2.277], [1.594, -6.443, 2.277], [0.0, -3.682, 2.277], [0.0, -9.204, 2.277], [-1.594, -6.443, 2.277], [-3.188, -3.682, 2.277], [-4.783, -0.92, 2.277], [-1.594, -0.92, 2.277], [-1.594, -8.284, 2.917], [-3.188, -5.522, 2.917], [-4.783, -2.761, 2.917], [1.594, -8.284, 2.917], [0.0, -5.522, 2.917], [-1.594, -2.761, 2.917], [0.0, -11.045, 2.917], [0.0, 0.0, 2.917], [-1.595, -8.285, 4.874], [-3.189, -5.523, 4.874], [-4.784, -2.762, 4.875], [1.593, -8.285, 4.875], [-0.002, -5.523, 4.874], [-1.595, -2.761, 4.873], [-0.001, -11.046, 4.873], [-0.001, -0.001, 4.876], [-3.188, -9.204, 5.506], [1.593, -6.443, 5.505], [-0.002, -3.682, 5.504], [-0.001, -9.206, 5.505], [-1.595, -6.444, 5.505], [-3.188, -3.682, 5.505], [-4.782, -0.92, 5.506], [-1.596, -0.921, 5.505], [-1.598, -0.922, 7.465], [-0.003, -9.208, 7.466], [-0.004, -3.682, 7.464], [-1.596, -6.446, 7.466], [1.591, -6.443, 7.465], [-3.188, -3.682, 7.466], [-4.781, -0.92, 7.468], [-3.188, -9.203, 7.467], [-4.786, -2.763, 8.085], [-0.004, -0.002, 8.086], [1.588, -8.285, 8.087], [-3.189, -5.524, 8.088], [-0.005, -5.522, 8.091], [-1.596, -2.759, 8.096], [-1.592, -8.284, 8.097], [0.002, -11.043, 8.102], [-3.193, -11.047, 10.046], [-4.788, -2.76, 10.048], [1.588, -8.287, 10.048], [-0.006, -5.526, 10.056], [-3.192, -5.52, 10.055], [-1.592, -2.762, 10.065], [-1.589, -8.283, 10.069], [0.007, -11.044, 10.075], [-3.201, -9.207, 10.704], [-4.792, -0.928, 10.712], [1.581, -6.443, 10.716], [-3.197, -3.689, 10.729], [-0.006, -3.679, 10.748], [-1.6, -6.449, 10.762], [-1.59, -0.916, 10.783], [0.004, -9.206, 10.792], [1.884, -9.951, 12.884], [0.122, -1.369, 12.891], [-3.384, -6.29, 12.902], [-4.816, -3.832, 12.897], [0.474, -7.486, 12.896], [-1.969, -8.734, 12.922], [-2.348, -2.567, 12.92], [-0.934, -5.022, 12.91], [-3.756, -0.124, 12.934], [-2.517, -10.558, 14.593], [-3.927, -8.106, 14.594], [-4.284, -1.973, 14.6], [1.038, -5.652, 14.608], [-2.86, -4.427, 14.611], [-0.38, -3.193, 14.623], [-1.44, -6.874, 14.629], [-1.796, -0.732, 14.635], [-0.023, -9.321, 14.64], [-0.905, -5.038, 16.39], [-4.804, -3.809, 16.377], [-2.325, -2.586, 16.381], [0.514, -7.484, 16.391], [-3.387, -6.264, 16.383], [1.93, -9.934, 16.382], [-1.971, -8.716, 16.386], [0.157, -1.349, 16.373], [-3.743, -0.128, 16.379], [-2.855, -4.422, 18.144], [-0.371, -3.186, 18.132], [-4.271, -1.968, 18.13], [-1.437, -6.876, 18.153], [1.048, -5.643, 18.15], [-0.019, -9.331, 18.142], [-3.916, -8.1, 18.15], [-1.79, -0.737, 18.128], [-2.5, -10.561, 18.133], [-0.898, -5.014, 19.903], [-4.8, -3.792, 19.91], [-2.318, -2.567, 19.898], [0.516, -7.491, 19.917], [-3.385, -6.261, 19.921], [1.929, -9.959, 19.908], [-1.972, -8.738, 19.904], [0.159, -1.352, 19.903], [-3.741, -0.139, 19.9], [-2.847, -4.389, 21.636], [-0.366, -3.159, 21.678], [-4.264, -1.952, 21.683], [-1.432, -6.878, 21.603], [1.051, -5.629, 21.662], [-0.021, -9.36, 21.637], [-3.915, -8.123, 21.662], [-1.792, -0.751, 21.681], [-2.5, -10.588, 21.681]]}, "structure_relaxed_in_r2scan": {"lattice_angstrom": [[-6.377, 0.0, 0.0], [3.188, -11.045, 0.0], [0.18, 1.421, 37.799]], "species": ["Pd", "Pd", "Pd", "Pd", "Pd", "Pd", "Pd", "Pd", "Pd", "Zn", "Zn", "Zn", "Zn", "Zn", "Zn", "Zn", "Zn", "N", "N", "N", "N", "N", "N", "N", "N", "Ga", "Ga", "Ga", "Ga", "Ga", "Ga", "Ga", "Ga", "N", "N", "N", "N", "N", "N", "N", "N", "Ga", "Ga", "Ga", "Ga", "Ga", "Ga", "Ga", "Ga", "N", "N", "N", "N", "N", "N", "N", "N", "Ga", "Ga", "Ga", "Ga", "Ga", "Ga", "Ga", "Ga", "N", "N", "N", "N", "N", "N", "N", "N", "Ga", "Ga", "Ga", "Ga", "Ga", "Ga", "Ga", "Ga", "N", "N", "N", "N", "N", "N", "N", "N", "Ga", "Ga", "Ga", "Ga", "Ga", "Ga", "Ga", "Ga", "N", "N", "N", "N", "N", "N", "N", "N", "Ga", "Ga", "Ga", "Ga", "Ga", "Ga", "Ga", "Ga", "N", "N", "N", "N", "N", "N", "N", "N", "Ga", "Ga", "Ga", "Ga", "Ga", "Ga", "Ga", "Ga", "N", "N", "N", "N", "N", "N", "N", "N", "Ga", "Ga", "Ga", "Ga", "Ga", "Ga", "Ga", "Ga", "N", "N", "N", "N", "N", "N", "N", "N", "Ga", "Ga", "Ga", "Ga", "Ga", "Ga", "Ga", "Ga", "Pd", "Pd", "Pd", "Pd", "Pd", "Pd", "Pd", "Pd", "Pd", "Zn", "Zn", "Zn", "Zn", "Zn", "Zn", "Zn", "Zn", "Zn", "Pd", "Pd", "Pd", "Pd", "Pd", "Pd", "Pd", "Pd", "Pd", "Zn", "Zn", "Zn", "Zn", "Zn", "Zn", "Zn", "Zn", "Zn", "Pd", "Pd", "Pd", "Pd", "Pd", "Pd", "Pd", "Pd", "Pd", "Zn", "Zn", "Zn", "Zn", "Zn", "Zn", "Zn", "Zn", "Zn"], "cartesian_positions_angstrom": [[-3.531, -7.67, -14.468], [0.305, -8.923, -14.472], [-1.102, -6.458, -14.46], [-2.129, -10.134, -14.444], [1.41, -5.21, -14.396], [-1.454, -0.336, -14.399], [-3.922, -1.536, -14.349], [-2.5, -4.008, -14.36], [-0.023, -2.772, -14.312], [-1.598, -8.288, -12.685], [-3.124, -5.804, -12.657], [-0.096, -10.785, -12.646], [-4.572, -3.224, -12.598], [-1.864, -2.337, -12.596], [-0.313, -5.061, -12.569], [-6.123, -0.505, -12.567], [1.575, -8.3, -12.493], [-3.192, -5.543, -10.705], [-1.59, -8.286, -10.713], [-0.038, -5.483, -10.68], [0.007, -11.023, -10.692], [-4.762, -2.796, -10.684], [-1.615, -2.726, -10.682], [-6.343, -0.042, -10.679], [1.592, -8.284, -10.604], [1.571, -6.412, -10.072], [-3.164, -9.229, -10.078], [-1.603, -6.455, -10.059], [-3.168, -3.706, -10.05], [-4.739, -0.949, -10.053], [-0.012, -3.643, -10.046], [-1.591, -0.892, -10.042], [-0.018, -9.201, -10.031], [1.586, -6.434, -8.105], [-3.181, -9.213, -8.108], [-1.598, -6.449, -8.097], [-4.767, -0.931, -8.094], [-3.18, -3.691, -8.092], [-0.004, -3.671, -8.09], [-1.592, -0.912, -8.086], [-0.006, -9.205, -8.08], [1.599, -8.282, -7.48], [-0.007, -5.519, -7.468], [-3.192, -5.529, -7.464], [-6.365, -0.004, -7.466], [-4.776, -2.768, -7.46], [-1.596, -2.756, -7.458], [-1.598, -8.285, -7.458], [0.003, -11.044, -7.452], [-1.595, -8.282, -5.503], [-3.189, -5.523, -5.506], [-4.781, -2.762, -5.504], [1.597, -8.282, -5.516], [-0.002, -5.521, -5.508], [-1.594, -2.758, -5.502], [0.002, -11.043, -5.499], [0.004, 0.001, -5.508], [-3.189, -9.203, -4.874], [1.593, -6.443, -4.875], [0.0, -3.681, -4.873], [0.002, -9.2, -4.875], [-1.595, -6.441, -4.873], [-3.188, -3.682, -4.872], [-4.781, -0.92, -4.871], [-1.591, -0.918, -4.872], [-3.188, -9.204, -2.917], [1.594, -6.443, -2.917], [0.0, -3.682, -2.917], [0.0, -9.204, -2.917], [-1.594, -6.443, -2.917], [-3.188, -3.682, -2.917], [-4.783, -0.92, -2.917], [-1.594, -0.92, -2.917], [-1.594, -8.284, -2.277], [-3.188, -5.522, -2.277], [-4.783, -2.761, -2.277], [1.594, -8.284, -2.277], [0.0, -5.522, -2.277], [-1.594, -2.761, -2.277], [0.0, -11.045, -2.277], [0.0, 0.0, -2.277], [-1.594, -8.284, -0.32], [-3.188, -5.522, -0.32], [-4.783, -2.761, -0.32], [1.594, -8.284, -0.32], [0.0, -5.522, -0.32], [-1.594, -2.761, -0.32], [0.0, -11.045, -0.32], [0.0, 0.0, -0.32], [-3.188, -9.204, 0.32], [1.594, -6.443, 0.32], [0.0, -3.682, 0.32], [0.0, -9.204, 0.32], [-1.594, -6.443, 0.32], [-3.188, -3.682, 0.32], [-4.783, -0.92, 0.32], [-1.594, -0.92, 0.32], [-3.188, -9.204, 2.277], [1.594, -6.443, 2.277], [0.0, -3.682, 2.277], [0.0, -9.204, 2.277], [-1.594, -6.443, 2.277], [-3.188, -3.682, 2.277], [-4.783, -0.92, 2.277], [-1.594, -0.92, 2.277], [-1.594, -8.284, 2.917], [-3.188, -5.522, 2.917], [-4.783, -2.761, 2.917], [1.594, -8.284, 2.917], [0.0, -5.522, 2.917], [-1.594, -2.761, 2.917], [0.0, -11.045, 2.917], [0.0, 0.0, 2.917], [-1.596, -8.283, 4.869], [-3.19, -5.522, 4.871], [-4.785, -2.76, 4.872], [1.592, -8.283, 4.872], [-0.003, -5.521, 4.871], [-1.597, -2.76, 4.869], [-0.003, -11.044, 4.869], [-0.002, 0.001, 4.872], [-3.19, -9.202, 5.509], [1.591, -6.441, 5.508], [-0.005, -3.68, 5.508], [-0.004, -9.205, 5.507], [-1.597, -6.443, 5.508], [-3.19, -3.681, 5.509], [-4.784, -0.919, 5.509], [-1.599, -0.92, 5.507], [-1.604, -0.923, 7.458], [-0.008, -9.208, 7.459], [-0.01, -3.682, 7.46], [-1.599, -6.448, 7.462], [1.587, -6.442, 7.461], [-3.191, -3.684, 7.464], [-4.784, -0.921, 7.463], [-3.191, -9.203, 7.462], [-4.791, -2.766, 8.093], [-0.011, -0.005, 8.09], [1.583, -8.286, 8.093], [-3.192, -5.527, 8.1], [-0.01, -5.521, 8.102], [-1.601, -2.758, 8.11], [-1.594, -8.286, 8.108], [-0.002, -11.044, 8.112], [-3.196, -11.044, 10.035], [-4.788, -2.758, 10.043], [1.59, -8.284, 10.04], [-0.002, -5.52, 10.056], [-3.185, -5.519, 10.057], [-1.591, -2.756, 10.07], [-1.583, -8.281, 10.071], [0.009, -11.041, 10.073], [-3.202, -9.209, 10.708], [-4.798, -0.924, 10.715], [1.585, -6.445, 10.729], [-3.199, -3.685, 10.743], [-0.003, -3.675, 10.77], [-1.592, -6.448, 10.78], [-1.587, -0.912, 10.805], [0.013, -9.204, 10.812], [1.9, -9.964, 12.887], [0.137, -1.379, 12.896], [-3.38, -6.274, 12.913], [-4.808, -3.83, 12.909], [0.486, -7.498, 12.902], [-1.963, -8.71, 12.918], [-2.331, -2.568, 12.929], [-0.922, -5.032, 12.921], [-3.743, -0.108, 12.924], [-2.502, -10.556, 14.58], [-3.917, -8.107, 14.587], [-4.275, -1.965, 14.594], [1.042, -5.658, 14.61], [-2.858, -4.421, 14.62], [-0.376, -3.199, 14.63], [-1.437, -6.872, 14.642], [-1.789, -0.736, 14.641], [-0.016, -9.324, 14.647], [-0.907, -5.035, 16.395], [-4.802, -3.811, 16.374], [-2.328, -2.584, 16.387], [0.515, -7.483, 16.389], [-3.387, -6.268, 16.384], [1.934, -9.932, 16.375], [-1.971, -8.722, 16.386], [0.161, -1.347, 16.368], [-3.743, -0.132, 16.384], [-2.855, -4.428, 18.151], [-0.369, -3.184, 18.137], [-4.273, -1.975, 18.137], [-1.437, -6.881, 18.157], [1.048, -5.641, 18.154], [-0.019, -9.33, 18.146], [-3.919, -8.101, 18.153], [-1.788, -0.733, 18.132], [-2.503, -10.563, 18.138], [-0.897, -5.014, 19.907], [-4.801, -3.791, 19.915], [-2.315, -2.568, 19.9], [0.513, -7.487, 19.915], [-3.385, -6.266, 19.918], [1.925, -9.954, 19.912], [-1.972, -8.743, 19.907], [0.156, -1.349, 19.911], [-3.741, -0.142, 19.901], [-2.852, -4.39, 21.623], [-0.366, -3.162, 21.671], [-4.265, -1.951, 21.673], [-1.436, -6.88, 21.595], [1.051, -5.628, 21.661], [-0.024, -9.362, 21.626], [-3.917, -8.123, 21.661], [-1.796, -0.752, 21.672], [-2.504, -10.586, 21.674]]}}, {"contact_face": "(100)", "contact_strains_percent": [-4.2, -4.8], "area_angstrom2": 35.2, "formula": "Ga36N36Pd20Zn20", "electron_barrier_eV": 1.39, "hole_barrier_eV": 1.77, "interface_energy_J_per_m2": 1.43, "rough_electron_barrier_at_the_opposite_face_eV": 1.83, "k_mesh": [6, 6, 1], "largest_force_eV_per_angstrom": 0.058, "relaxation_settled": true, "thickest_mixed_layer_angstrom": 0.0, "contact_atoms": 40, "contact_atoms_over_3.6_angstrom_from_the_semiconductors": 32, "structure_from_the_learned_potential": {"lattice_angstrom": [[6.377, 0.0, 0.0], [-3.188, 5.523, 0.0], [1.622, -0.924, 39.521]], "species": ["Zn", "Zn", "Zn", "Zn", "Pd", "Pd", "Pd", "Pd", "Zn", "Zn", "Zn", "Zn", "N", "N", "N", "N", "Ga", "Ga", "Ga", "Ga", "N", "N", "N", "N", "Ga", "Ga", "Ga", "Ga", "N", "N", "N", "N", "Ga", "Ga", "Ga", "Ga", "N", "N", "N", "N", "Ga", "Ga", "Ga", "Ga", "N", "N", "N", "N", "Ga", "Ga", "Ga", "Ga", "N", "N", "N", "N", "Ga", "Ga", "Ga", "Ga", "N", "N", "N", "N", "Ga", "Ga", "Ga", "Ga", "N", "N", "N", "N", "Ga", "Ga", "Ga", "Ga", "N", "N", "N", "N", "Ga", "Ga", "Ga", "Ga", "Pd", "Pd", "Pd", "Pd", "Zn", "Zn", "Zn", "Zn", "Pd", "Pd", "Pd", "Pd", "Zn", "Zn", "Zn", "Zn", "Pd", "Pd", "Pd", "Pd", "Zn", "Zn", "Zn", "Zn", "Pd", "Pd", "Pd", "Pd"], "cartesian_positions_angstrom": [[0.805, 0.067, -15.771], [0.791, 2.828, -15.771], [3.994, 0.067, -15.77], [3.979, 2.828, -15.771], [-0.798, 4.206, -14.221], [-0.795, 1.446, -14.222], [2.39, 4.206, -14.221], [2.393, 1.446, -14.221], [4.193, 2.831, -12.593], [3.782, 0.069, -12.595], [1.005, 2.831, -12.593], [0.593, 0.069, -12.595], [4.731, 2.764, -10.683], [3.248, 0.003, -10.683], [1.543, 2.764, -10.682], [0.06, 0.003, -10.683], [-1.541, 4.597, -10.052], [3.144, 1.836, -10.052], [-0.044, 1.836, -10.052], [1.648, 4.597, -10.052], [-0.014, 1.842, -8.096], [3.174, 1.842, -8.096], [1.614, 4.603, -8.097], [-1.575, 4.603, -8.097], [0.015, 0.001, -7.464], [0.015, 5.524, -7.464], [1.584, 2.763, -7.464], [4.772, 2.763, -7.464], [0.006, 0.0, -5.506], [4.78, 2.761, -5.506], [0.006, 5.523, -5.506], [1.592, 2.761, -5.506], [1.599, 4.603, -4.872], [3.187, 1.842, -4.872], [-1.59, 4.602, -4.872], [-0.001, 1.842, -4.872], [1.594, 4.602, -2.917], [3.188, 1.841, -2.917], [-1.594, 4.602, -2.917], [0.0, 1.841, -2.917], [0.0, 0.0, -2.277], [4.783, 2.761, -2.277], [0.0, 5.522, -2.277], [1.594, 2.761, -2.277], [0.0, 0.0, -0.32], [4.783, 2.761, -0.32], [0.0, 5.522, -0.32], [1.594, 2.761, -0.32], [1.594, 4.602, 0.32], [3.188, 1.841, 0.32], [-1.594, 4.602, 0.32], [0.0, 1.841, 0.32], [1.594, 4.602, 2.277], [3.188, 1.841, 2.277], [-1.594, 4.602, 2.277], [0.0, 1.841, 2.277], [0.0, 0.0, 2.917], [4.783, 2.761, 2.917], [0.0, 5.522, 2.917], [1.594, 2.761, 2.917], [-0.003, -0.001, 4.874], [4.783, 2.76, 4.874], [-0.003, 5.521, 4.874], [1.595, 2.761, 4.874], [1.591, 4.602, 5.506], [3.19, 1.84, 5.505], [-1.597, 4.602, 5.506], [0.002, 1.84, 5.505], [3.194, 1.839, 7.465], [-1.603, 4.601, 7.465], [0.006, 1.839, 7.465], [1.585, 4.601, 7.466], [3.178, -0.0, 8.089], [-1.587, 2.76, 8.09], [1.601, 2.76, 8.09], [6.366, -0.0, 8.09], [-0.036, 5.517, 10.054], [1.623, 2.756, 10.055], [-1.565, 2.756, 10.055], [3.152, 5.518, 10.055], [1.564, 4.602, 10.734], [-1.624, 4.602, 10.734], [0.022, 1.84, 10.736], [3.211, 1.84, 10.735], [0.845, 0.541, 12.891], [4.028, 0.541, 12.892], [0.798, 3.301, 12.895], [3.989, 3.301, 12.895], [2.424, 4.674, 14.391], [-0.778, 1.91, 14.394], [-0.765, 4.673, 14.394], [2.41, 1.912, 14.395], [4.012, 3.286, 15.988], [0.824, 3.286, 15.988], [4.013, 0.524, 15.987], [0.823, 0.524, 15.987], [2.42, 1.905, 17.53], [-0.769, 1.906, 17.53], [2.418, 4.667, 17.53], [-0.771, 4.667, 17.53], [0.825, 3.284, 19.087], [4.013, 3.284, 19.087], [4.012, 0.523, 19.088], [0.824, 0.523, 19.088], [2.42, 1.905, 20.635], [-0.768, 1.905, 20.635], [2.419, 4.666, 20.635], [-0.769, 4.666, 20.635], [0.825, 3.284, 22.179], [4.013, 3.284, 22.179], [4.013, 0.522, 22.179], [0.825, 0.522, 22.179]]}, "structure_relaxed_in_r2scan": {"lattice_angstrom": [[6.377, 0.0, 0.0], [-3.188, 5.523, 0.0], [1.623, -0.923, 39.515]], "species": ["Zn", "Zn", "Zn", "Zn", "Pd", "Pd", "Pd", "Pd", "Zn", "Zn", "Zn", "Zn", "N", "N", "N", "N", "Ga", "Ga", "Ga", "Ga", "N", "N", "N", "N", "Ga", "Ga", "Ga", "Ga", "N", "N", "N", "N", "Ga", "Ga", "Ga", "Ga", "N", "N", "N", "N", "Ga", "Ga", "Ga", "Ga", "N", "N", "N", "N", "Ga", "Ga", "Ga", "Ga", "N", "N", "N", "N", "Ga", "Ga", "Ga", "Ga", "N", "N", "N", "N", "Ga", "Ga", "Ga", "Ga", "N", "N", "N", "N", "Ga", "Ga", "Ga", "Ga", "N", "N", "N", "N", "Ga", "Ga", "Ga", "Ga", "Pd", "Pd", "Pd", "Pd", "Zn", "Zn", "Zn", "Zn", "Pd", "Pd", "Pd", "Pd", "Zn", "Zn", "Zn", "Zn", "Pd", "Pd", "Pd", "Pd", "Zn", "Zn", "Zn", "Zn", "Pd", "Pd", "Pd", "Pd"], "cartesian_positions_angstrom": [[0.801, 0.062, -15.775], [0.79, 2.822, -15.776], [3.989, 0.062, -15.775], [3.978, 2.822, -15.776], [-0.799, 4.202, -14.226], [-0.799, 1.441, -14.228], [2.39, 4.202, -14.226], [2.389, 1.441, -14.228], [4.196, 2.826, -12.591], [3.771, 0.062, -12.591], [1.008, 2.826, -12.591], [0.582, 0.062, -12.591], [4.717, 2.767, -10.685], [3.253, 0.004, -10.684], [1.529, 2.767, -10.685], [0.065, 0.004, -10.684], [-1.539, 4.597, -10.054], [3.133, 1.836, -10.054], [-0.055, 1.836, -10.054], [1.649, 4.597, -10.054], [-0.017, 1.841, -8.094], [3.171, 1.841, -8.094], [1.616, 4.602, -8.093], [-1.572, 4.602, -8.093], [0.017, 0.001, -7.464], [0.017, 5.523, -7.464], [1.582, 2.762, -7.464], [4.77, 2.762, -7.464], [0.003, 0.002, -5.506], [4.776, 2.763, -5.506], [0.003, 5.525, -5.506], [1.587, 2.763, -5.506], [1.596, 4.604, -4.874], [3.183, 1.843, -4.874], [-1.593, 4.604, -4.874], [-0.005, 1.843, -4.874], [1.594, 4.602, -2.917], [3.188, 1.841, -2.917], [-1.594, 4.602, -2.917], [0.0, 1.841, -2.917], [0.0, 0.0, -2.277], [4.783, 2.761, -2.277], [0.0, 5.522, -2.277], [1.594, 2.761, -2.277], [0.0, 0.0, -0.32], [4.783, 2.761, -0.32], [0.0, 5.522, -0.32], [1.594, 2.761, -0.32], [1.594, 4.602, 0.32], [3.188, 1.841, 0.32], [-1.594, 4.602, 0.32], [0.0, 1.841, 0.32], [1.594, 4.602, 2.277], [3.188, 1.841, 2.277], [-1.594, 4.602, 2.277], [0.0, 1.841, 2.277], [0.0, 0.0, 2.917], [4.783, 2.761, 2.917], [0.0, 5.522, 2.917], [1.594, 2.761, 2.917], [-0.005, 0.007, 4.873], [4.781, 2.768, 4.872], [-0.005, 5.529, 4.873], [1.593, 2.768, 4.872], [1.589, 4.609, 5.509], [3.188, 1.848, 5.508], [-1.6, 4.609, 5.509], [-0.001, 1.848, 5.508], [3.195, 1.851, 7.464], [-1.602, 4.612, 7.464], [0.007, 1.851, 7.464], [1.586, 4.612, 7.464], [3.179, 0.011, 8.102], [-1.586, 2.771, 8.102], [1.602, 2.771, 8.102], [6.368, 0.011, 8.102], [-0.04, 5.528, 10.059], [1.628, 2.765, 10.059], [-1.561, 2.765, 10.059], [3.148, 5.528, 10.059], [1.562, 4.612, 10.754], [-1.627, 4.612, 10.754], [0.028, 1.849, 10.76], [3.216, 1.849, 10.76], [0.842, 0.522, 12.898], [4.029, 0.522, 12.898], [0.803, 3.281, 12.896], [3.992, 3.281, 12.896], [2.425, 4.658, 14.369], [-0.779, 1.894, 14.372], [-0.764, 4.658, 14.37], [2.409, 1.894, 14.373], [4.011, 3.275, 15.993], [0.823, 3.275, 15.993], [4.011, 0.514, 15.998], [0.822, 0.514, 15.998], [2.419, 1.898, 17.521], [-0.77, 1.898, 17.521], [2.416, 4.658, 17.521], [-0.772, 4.658, 17.521], [0.824, 3.279, 19.087], [4.012, 3.279, 19.087], [4.012, 0.518, 19.089], [0.824, 0.518, 19.089], [2.418, 1.9, 20.635], [-0.771, 1.9, 20.635], [2.418, 4.66, 20.635], [-0.77, 4.66, 20.635], [0.824, 3.281, 22.173], [4.012, 3.281, 22.173], [4.012, 0.519, 22.169], [0.824, 0.519, 22.169]]}}], "notes_on_the_results": {"notes": ["the search could add or remove atoms at the chemical potentials given, as if from a reservoir, and the interface energy includes what that gained; had the two crystals been their only source, with pure elements left over, the same cells would give 1.44 J/m², or less if those elements reacted in turn"]}, "run_times": ["structure search with the learned potential PET-MAD, 3 runs (112 to 215 atoms): 672 to 1,123 s each on 16 vCPUs (AMD EPYC).", "r²SCAN relaxation in our DFT code, 3 runs (112 to 215 atoms): 103 to 361 s each on 16 vCPUs (AMD EPYC).", "r²SCAN single point in our DFT code (189 atoms): 678 s on 16 vCPUs (AMD EPYC).", "r²SCAN single point in our DFT code, 2 runs (112 to 215 atoms): 205 to 230 s each on 16 vCPUs (AMD EPYC)."]}